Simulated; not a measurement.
{"formula": "Y5Cu3", "space_group": "P-1", "property": "electric field gradients and quadrupole couplings", "method": {"name": "r²SCAN", "program": "dft", "known_error": "In our tests on 74 crystals, none a known magnet or with a U, 83 quadrupole couplings lay typically 10% from the measured ones, but small ones can be far off, and in four salts with nearly degenerate d orbitals Fe's Mössbauer splittings were mostly 1.6 to 3 times too large."}, "notes": ["The gradients are for atoms at rest. Vzz is the tensor's principal value of largest size. A coupling is the size of eQVzz/h, for the isotope's tabulated quadrupole moment Q (Stone, IAEA, INDC(NDS)-0833, 2021). A site's number counts its element's sites in the structure's order.", "The gradients are those of the magnetic state, whose order, uneven filling of the orbitals or slight distortion can give a site a gradient or an asymmetry that the structure's symmetry forbids. Where it makes a site's atoms differ, the largest is given. An NQR line leaves out the hyperfine field of that order, which would split it.", "The remaining notes are on the crystal's structure and ground state.", "r²SCAN can give a metal moments that are too large, or that the real one lacks, and can choose the wrong order."], "caution": "Some of these results are doubtful; see the notes after them.", "values": {"sites": {"Y1": {"Vzz_1e21_V_per_m2": 3.7, "asymmetry": 0.36}, "Y2": {"Vzz_1e21_V_per_m2": -3.14, "asymmetry": 0.94}, "Y3": {"Vzz_1e21_V_per_m2": -1.86, "asymmetry": 0.78}, "Y4": {"Vzz_1e21_V_per_m2": -4.03, "asymmetry": 0.96}, "Y5": {"Vzz_1e21_V_per_m2": 3.26, "asymmetry": 0.72}, "Cu1": {"Vzz_1e21_V_per_m2": 5.45, "asymmetry": 0.52, "Vzz_axis": "at 85° to its shortest bond (to Cu)", "isotope": "63Cu", "quadrupole_coupling_size_MHz": 29.0, "highest_NQR_line_MHz": 15.1}, "Cu2": {"Vzz_1e21_V_per_m2": 6.45, "asymmetry": 0.34, "Vzz_axis": "at 87° to its shortest bond (to Cu)", "isotope": "63Cu", "quadrupole_coupling_size_MHz": 34.3, "highest_NQR_line_MHz": 17.5}, "Cu3": {"Vzz_1e21_V_per_m2": 5.06, "asymmetry": 0.54, "Vzz_axis": "at 46° to its shortest bond (to Y)", "isotope": "63Cu", "quadrupole_coupling_size_MHz": 26.9, "highest_NQR_line_MHz": 14.1}}}, "structure": {"cell": {"a": 6.517, "b": 7.148, "c": 9.027, "alpha": 88.69, "beta": 75.38, "gamma": 80.03}, "sites": [["Y", "2i", 0.009, 0.1771, 0.1595], ["Y", "2i", 0.1207, 0.3269, 0.7322], ["Y", "2i", 0.2784, 0.9429, 0.454], ["Y", "2i", 0.4159, 0.4026, 0.3374], ["Y", "2i", 0.443, 0.7662, 0.0488], ["Cu", "2i", 0.0425, 0.6529, 0.5426], ["Cu", "2i", 0.1895, 0.5054, 0.9998], ["Cu", "2i", 0.3835, 0.9808, 0.7875]], "relaxed_in": "r²SCAN", "starting_structure": "a calculated one from the Alexandria database"}, "ground_state": {"method": "r²SCAN", "program": "dft", "energy_above_hull_meV_per_atom": 50, "magnetic_order": "ferromagnetic"}, "notes_on_the_results": {"notes": ["By Löwdin's projections, Cu1's d orbitals hold 9.69 electrons, and dxy + dx²−y² − (dxz + dyz)/2 − dz² is 0.00, with z along the axis of Vzz; Cu2's d orbitals hold 9.69 electrons, and dxy + dx²−y² − (dxz + dyz)/2 − dz² is +0.01, with z along the axis of Vzz; Cu3's d orbitals hold 9.68 electrons, and dxy + dx²−y² − (dxz + dyz)/2 − dz² is 0.00, with z along the axis of Vzz. These counts move charge from anions to cations, so they compare only between sites with like neighbours, and to about 0.03 electron. A positive imbalance makes Vzz more positive, but uneven p orbitals, which aren't counted, often outweigh it.", "At Y1, Y2, Y3, Y4 and Y5, a coarser mesh of k-points may change the gradient by up to a quarter, or by 0.04 × 10²¹ V/m² where it is small.", "Where the asymmetry is near 1, Vzz's sign and axis say little.", "The remaining notes are on the crystal's structure and ground state.", "Another structure of this formula, one from Alexandria in space group P4/mmm, lies 9 meV per atom below the crystal."]}, "run_times": {"this_property": ["r²SCAN single point with electric field gradients, 2 runs (16 atoms, spin-polarised): 4.3 min (270 k-points) and 8.7 min (540 k-points) on 16 vCPUs (Intel Xeon).", "r²SCAN single point (16 atoms, 270 k-points, spin-polarised): 6.5 min on 16 vCPUs (Intel Xeon).", "Together these used 5.2 vCPU-hours."]}}